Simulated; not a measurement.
{"formula": "ScTaNbO6", "space_group": "P4_2nm", "property": "relaxed structure and formation energy", "method": {"name": "r²SCAN", "program": "dft", "known_error": "On oxides and halides in our tests, it missed measured formation enthalpies by 0.07 eV per atom and volumes by 1% on average. Its competing phases and elements may have used any of our builds. Put on one zero, their energies agreed within 0.13 meV per atom in nine of ten, but about one magnetic run in fifty ended in another state."}, "notes": ["A learned potential took the relaxation's first steps, and DFT finished it. No distortion of lower symmetry was looked for, except any that an order of spins or orbitals brings, so the crystal may be unstable against one.", "The values with spin–orbit coupling rest on a further run, with no atom moved and the spins started along c. All the others leave it out.", "The hull is built from a list of measured and predicted phases of these elements, in the same method. Most of those were relaxed by a learned potential and then loosely by DFT, which in a few left the potential's cell as it was.", "In our tests the cohesive energies of 22 transition metals missed by 0.4 eV per atom on average, and a compound carries its elements' errors in proportion.", "A label such as O1 counts that element's sites, in the structure's order.", "Our list of phases has no other structure of this formula, so none was compared.", "Its gap is called direct or indirect in the zone of the magnetic cell, which is twice as large as the crystal's primitive cell and folds its bands.", "r²SCAN can choose the wrong magnetic order, or give one to a crystal that really has none."], "caution": "Some of these results are doubtful; see the notes after them.", "structure": {"cell": {"a": 4.76, "c": 9.443}, "sites": [["Sc", "2a", 0, 0, 0], ["Ta", "2a", 0, 0, 0.3395], ["Nb", "2a", 0, 0, 0.6691], ["O", "4c", 0.1932, 0.1932, 0.4943], ["O", "4c", 0.2013, 0.2013, 0.1772], ["O", "4c", 0.2061, 0.2061, 0.8321]], "relaxed_in": "r²SCAN", "before_relaxation": {"source": "a calculated one from the Alexandria database", "space_group": "P4_2nm", "cell": {"a": 4.833, "c": 9.434}, "sites": [["Sc", "2a", 0, 0, 0], ["Ta", "2a", 0, 0, 0.3359], ["Nb", "2a", 0, 0, 0.6692], ["O", "4c", 0.1918, 0.1918, 0.4972], ["O", "4c", 0.1977, 0.1977, 0.1782], ["O", "4c", 0.204, 0.204, 0.8304]]}}, "values": {"formation_energy_eV_per_atom": -3.193, "energy_above_hull_meV_per_atom": 59, "cohesive_energy_eV_per_atom": 7.13, "band_gap_eV": 0.43, "gap_is_direct": false, "least_direct_gap_eV": 0.51, "density_g_per_cm3": 6.44, "volume_Å3_per_atom": 11.89, "magnetic_order": "antiferromagnetic", "kind_of_order_is_decided_in_this_method": true, "net_moment_μB_per_formula_unit": 0.0, "formation_energy_with_spin_orbit_eV_per_atom": -3.192, "band_gap_with_spin_orbit_eV": 0.4, "dimensions_of_bonding": 3, "is_polar": true, "nearest_neighbours_Å": {"Ta–O": 1.96, "Nb–O": 2.01, "Sc–O": 2.07}, "neighbours": {"Sc": "6 O (2 at 2.07, 2 at 2.11 and 2 at 2.15 Å) [ScO₆ octahedron, angles 78 to 100°]", "Ta": "6 O (2 at 1.96, 2 at 1.98 and 2 at 2.05 Å) [TaO₆ octahedron, angles 83 to 97°]", "Nb": "6 O (2 at 2.01, 2 at 2.07 and 2 at 2.10 Å) [NbO₆ octahedron, angles 76 to 100°]", "O1": "1 Ta at 1.96 Å, 1 Sc at 2.07 Å and 1 Nb at 2.10 Å", "O2": "1 Nb at 2.01 Å, 1 Ta at 2.05 Å and 1 Sc at 2.15 Å", "O3": "1 Ta at 1.98 Å, 1 Nb at 2.07 Å and 1 Sc at 2.11 Å"}, "shortest_distances_of_other_pairs_Å": {"Ta–Nb": 3.11, "Sc–Nb": 3.13, "Sc–Ta": 3.21}, "lowest_mixture_of_other_formulas": [{"formula": "ScTaO4", "space_group": "P2/c", "share_of_atoms": 0.667, "formation_energy_eV_per_atom": -3.481, "structure_is_from": "the Materials Project"}, {"formula": "NbO2", "space_group": "I4_1/a", "share_of_atoms": 0.333, "formation_energy_eV_per_atom": -2.793, "structure_is_from": "the Materials Project"}], "energy_above_that_mixture_meV_per_atom": 59}, "notes_on_the_results": {"notes": ["Through its 6 O, Sc shares edges with 1 Ta and 1 Nb, and corners with 4 Ta and 4 Nb. Through its 6 O, Ta shares edges with 1 Sc and 1 Nb, and corners with 4 Sc and 4 Nb. Through its 6 O, Nb shares edges with 1 Sc and 1 Ta, and corners with 4 Sc and 4 Ta.", "The formation energy is relative to hcp Sc (ferromagnetic in r²SCAN, unlike the real metal; the moments lower that metal by about 40 meV per Sc atom), bcc Ta, bcc Nb and O₂ molecules.", "Without a U, the gap in r²SCAN of a compound with moments on an open d shell can be several times too narrow."]}, "run_times": {"relaxation_and_ground_state": ["The learned potential PET-MAD, first guess at the structure, which DFT may not use (18 atoms): 9 s on 4 vCPUs (AMD EPYC).", "r²SCAN single point, 7 runs (18 atoms): from 14 s (100 k-points, light settings) to 37 s (192 k-points, spin-polarised) on 4 vCPUs (AMD EPYC), summing to 2.9 min.", "r²SCAN single point, 8 runs (spin-polarised): from 13 s (18 atoms, 256 k-points) to 41 s (36 atoms, 96 k-points) on 16 vCPUs (AMD EPYC), summing to 3.4 min.", "r²SCAN relaxation (18 atoms, 192 k-points, spin-polarised, 10 steps): 33 s on 16 vCPUs (AMD EPYC).", "r²SCAN single point with band energies, 3 runs (36 atoms, spin-polarised): from 27 s (32 k-points, bands at 15 k-points) to 1.8 min (96 k-points, bands at 86 k-points) on 16 vCPUs (AMD EPYC), summing to 3.8 min.", "r²SCAN+SOC single point with band energies (36 atoms, 32 k-points, bands at 15 k-points): 5.5 min on 16 vCPUs (AMD EPYC).", "Together these used 3.7 vCPU-hours."]}}